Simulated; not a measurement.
{"formula": "Zr3TiO8", "space_group": "I-42m", "property": "band gap under pressure", "method": {"name": "r²SCAN, from cells of slightly less and more volume with the shape and atoms relaxed, at 0 K", "program": "dft", "known_error": "In our tests of r²SCAN on nine mostly stiff crystals without moments, the gap's dE/d ln V was on average 1.0 eV from the measured one and its dE/dP 7 meV per GPa, though a soft crystal's error per GPa can be many times that."}, "notes": ["The remaining notes are on the crystal's structure and ground state.", "In a wide-gap oxide of Ti, V, Nb, Ta, Mo or W, the gap in r²SCAN is typically 0 to 15% below the measured edge of absorption, by our tests."], "caution": "Some of these results are doubtful; see the notes after them.", "values": {"gap_slope_with_pressure_meV_per_GPa": 5.4, "gap_slope_with_log_volume_eV": -1.06, "least_direct_gap_slope_with_log_volume_eV": -1.97, "hydrostatic_bulk_modulus_GPa": 198}, "structure": {"cell": {"a": 5.041, "c": 10.462}, "sites": [["Zr", "2a", 0, 0, 0], ["Zr", "4d", 0, 0.5, 0.25], ["Ti", "2b", 0, 0, 0.5], ["O", "8i", 0.2073, 0.2073, 0.1572], ["O", "8i", 0.2222, 0.2222, 0.4085]], "relaxed_in": "r²SCAN", "starting_structure": "a calculated one from the Materials Project"}, "ground_state": {"method": "r²SCAN", "program": "dft", "energy_above_hull_meV_per_atom": 22, "band_gap_eV": 3.88, "magnetic_order": "none"}, "notes_on_the_results": {"notes": ["With 2% less and more volume (steps of 0.02 in ln V), and the shape and atoms relaxed, the pressure changes by +4.14 and −3.77 GPa, which is a bulk modulus of 198 GPa. Each 1% of volume changes a by 0.26% and c by 0.48%.", "The r²SCAN gap changes by +20 meV when squeezed and by −23 meV when stretched, so dE/d ln V is −1.06 eV and dE/dP is 5.4 meV per GPa.", "The least direct gap changes by +38 meV when squeezed and by −41 meV when stretched, so its dE/d ln V is −1.97 eV and its dE/dP is 10.0 meV per GPa.", "In this method a strain lowers the structure's energy, so it is mechanically unstable, and these results are for it with its symmetry kept."]}, "run_times": {"this_property": ["r²SCAN relaxation in a fixed cell, 5 runs (12 atoms, 288 k-points): from 7 s (1 step) to 8 s (2 steps) on 16 vCPUs (AMD EPYC), summing to 37 s.", "r²SCAN single point with band energies, 3 runs (12 atoms, 75 k-points, bands at 21 k-points): 19 s each on 4 vCPUs (Intel Xeon), summing to 57 s.", "Together these used 14 vCPU-minutes."]}}